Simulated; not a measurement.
{"property": "binding of a point defect to a dislocation", "host": "GaP", "host_structure": "zinc-blende", "dislocation": "90° Shockley partial", "burgers_vector": "1/6⟨112⟩, 2.23 Å long", "line": "⟨110⟩", "glide_plane": "{111}", "core": "Ga core", "form": "glide set, with the double-period reconstruction", "defect": "Sb in place of P", "series": ["Substitutes for P, and its vacancy, at the 90° Shockley partial (Ga core; double period) in GaP, by defect", "Sb in place of P at the dislocations of GaP, by dislocation"], "definition": "The defect's energy in the perfect crystal less that at its best place found at the core, each over the same cell without it, so that a positive value means attraction. The defect is defined by the atoms added and removed, and may take any shape. The main value has the Fermi level at the middle of each method's own gap, and on each side the charge that HSE06 makes stable there, among those found. The cores' own bands keep their filling.", "cell": "A periodic cell of 576 atoms, 15.4 Å long along the line, has two straight dislocations of opposite sign, joined by a ribbon of intrinsic stacking fault. Each lies 19 Å from the nearest other, and the cell was strained to cancel its mean stress, except along the line. The two cores are chemically unlike, and can carry opposite charges, which shifts each one's electrostatic potential. One dislocation takes the defect.", "method": "Plane-wave PAW DFT in our DFT code, at 0 K, with no vibrations or spin–orbit coupling. Every run has a cutoff of 330 eV (the middle of its fade, and below the program's default for many elements) and Gaussian smearing of 0.01 eV. r²SCAN relaxed the structures, at its own lattice. The values in HSE06 and a dielectric-dependent r²SCAN hybrid (10.7% exact exchange, which is 1/ε∞ in r²SCAN) are single points on those. Each supercell's energy follows our DFT code's search for lower electronic states, magnetic ones included. The reference is a perfect supercell of 576 atoms with the same length along the line. Forces are under 0.02 eV/Å, at the k-point (¼, ¼, ¼). Charged cells have Kumagai and Oba's correction, with r²SCAN's static permittivity (a mean of 11.4), and the two cells are aligned by the potential at the atoms farthest from the cores. A charge counts only where our own test finds its carriers bound to the defect, and not spread through the cell or along a core. A carrier that only a hybrid's own relaxation would trap is missed.", "search": "At the core the learned potential PET-MAD made 64 relaxations, from unlike sites and from random leaps. At each charge of the main search another learned potential relaxed 44 starts. DFT relaxed 24 structures: the lowest of those and some sites picked for their strain or bonding, and at other charges its own lowest and some with a bond opened. The perfect crystal was searched likewise, with 3 in DFT.", "known_errors": "This kind of calculation missed its small check against measurements. In Si, r²SCAN binds neutral O 44% and neutral B 90% more strongly than measured, and neutral Au 53% more weakly, though measurements average over sites. A weaker check of sites, mostly against images of nitride alloys, passed with 9 of 10: in eight cases in GaN, AlN and diamond (four from one experiment) r²SCAN puts the solute on the observed side of the core, as its size alone would, and in GaN it picks the dislocation that gathers more Al, but not the one that gathers more Mg. Binding energies in other hosts, and the charge levels, are unchecked. In 15 repeats, a cell with 1.8 times the atoms changed r²SCAN's binding by 0.025 eV (3%) on average, and by up to 0.08 eV (20%) for a charged dopant in GaAs. In 5, a longer line changed it by 0.016 eV (1%) on average. In 29 random cases, two searches from different seeds, one twice as wide and neither with exchanges of atoms, gave main values within 0.05 eV in 25. For a vacancy and an interstitial in SiC they differed by 0.6 and 0.7 eV (19 and 66%). In 6 cases the energy at some charge differed by over 0.1 eV, so the other charges and the levels are less sure. On 67 bindings in 14 semiconductors, r²SCAN in VASP differed by 0.024 eV (2%) on average, and at most by 0.18 eV (43%), for Cu in InP. That leaves out five in which VASP ended in another spin state, and those in which it gave no value. In 58 tests of r²SCAN, PBEsol and RPBE on small cells, these settings gave forces within 0.5% of those at 600 eV with the default cores.", "charge": {"at_the_core": 0, "in_the_perfect_crystal": 0}, "binding_energy_eV": {"r²SCAN": 0.69, "HSE06": 0.68, "dielectric-dependent r²SCAN hybrid": 0.7}, "by_charge": {"+3": {"r²SCAN at the core": "4 Ga at 2.55–2.82 Å, 1.0 μB, but not stable while the clean core is neutral, so the core itself may hold these carriers", "r²SCAN in the perfect crystal": "not calculated"}, "+2": {"r²SCAN at the core": "4 Ga at 2.56–2.86 Å, 0.0 μB", "r²SCAN in the perfect crystal": "leaves holes in a band"}, "+1": {"r²SCAN at the core": "4 Ga at 2.59–2.67 Å, 1.0 μB", "r²SCAN in the perfect crystal": "not calculated"}, "0": {"r²SCAN at the core": "4 Ga at 2.60–2.67 Å, 0.0 μB", "r²SCAN in the perfect crystal": "4 Ga at 2.55–2.56 Å, 0.0 μB", "binding_eV": {"r²SCAN": 0.69, "HSE06": 0.68}}, "−2": {"r²SCAN at the core": "changes the other dislocation's bonds, probably by passing carriers to it", "r²SCAN in the perfect crystal": "leaves electrons in a band"}}, "charge_levels": {"about": "Transitions between the charges that count, in eV above the perfect crystal's valence edge, so with no shallow, hydrogen-like ones. HSE06 has only the charges that r²SCAN makes stable, or nearly so, in or near its gap, at the core or in the crystal. The core's are given only within the window in which the clean core stays neutral, as judged by the clean array's bands and by opening a bond to trap two carriers.", "r²SCAN": {"crystal's_gap": 1.85, "in_the_perfect_crystal": "none found", "window": [0.45, 1.27], "at_the_core": {"+2/0": 0.52}, "binding_eV_with_the_Fermi_level_at_the_window's_ends": [0.69]}, "HSE06": {"crystal's_gap": 2.23, "in_the_perfect_crystal": "none found", "window": [0.75, 1.72], "binding_eV_with_the_Fermi_level_at_the_window's_ends": [0.68]}}, "by_place": {"about": "r²SCAN's binding at each unlike place that it relaxed, with the charge 0 there and in the perfect crystal. It leaves out 1 where the defect didn't hold that charge or the other dislocation changed, which may be lower.", "columns": ["x from the core's middle (Å)", "y", "the clean site's volume (% over the crystal's)", "nearest atoms", "binding (eV)"], "rows": [[-2.2, -3.2, 8.3, "4 Ga at 2.60–2.67 Å", 0.69], [1.1, -3.2, 5.0, "4 Ga at 2.56–2.65 Å", 0.5], [1.1, -3.2, 5.8, "4 Ga at 2.58–2.63 Å", 0.45], [0.6, -0.2, 1.4, "4 Ga at 2.54–2.62 Å", 0.11], [-10.2, -9.7, 0.2, "4 Ga at 2.55–2.56 Å", 0.01, "between the dislocations"], [3.2, 3.0, -3.5, "4 Ga at 2.51–2.56 Å", -0.3]]}, "structures_in_r²SCAN": {"about": "Of the main states. Atoms are given in Å from the guest, with z along the line, and at the core y normal to {111}. The crystal's nearest neighbours are 2.36 Å apart. A Löwdin charge depends on its basis, and suits only a comparison of the two places.", "clean_core": {"period_ang": 7.71, "in_7.71_ang_of_line": {"rings_of_3_4_5_or_7_atoms": {"5": 4, "7": 8}, "atoms_without_their_four_usual_neighbours": {"Ga bonded to 1 Ga and 3 P": 4}}, "shortest_and_longest_bonds_ang": {"Ga–P": [2.31, 2.51], "Ga–Ga": [2.46, 2.46]}, "least_and_greatest_bond_angle_deg": [93, 137]}, "at_the_core": {"ang_from_the_core's_middle": 3.9, "side": "away from the extra half-plane (stretched)", "clean_site's_Voronoi_volume_percent_over_the_crystal's": 8.3, "clean_site's_neighbours": {"Ga": 4}, "nearest_atoms": "4 Ga at 2.60–2.67 Å", "ang_off_its_site": 0.07, "host_atoms_that_moved_over_0.3_bonds": 0, "Lowdin_charge_e": 0.2, "moment_added_to_the_cell_muB": 0.0, "atoms": ["Sb 0.00 0.00 0.00", "Ga -1.45 0.68 -2.05", "Ga -1.49 0.66 2.05", "Ga -0.06 -2.62 -0.01", "Ga 2.57 0.73 -0.12", "P -0.24 -0.21 3.89", "P -1.71 3.01 -1.82", "P 3.42 -0.12 1.92", "Ga -0.69 3.86 0.21", "P -0.23 -0.21 -3.92", "P 1.07 -3.37 1.94", "P 3.43 -0.12 -2.13", "P 1.07 -3.36 -1.97", "P -1.95 2.97 2.00", "P -2.33 -3.38 -0.01", "P -3.63 -0.22 -1.96", "P -3.65 -0.25 1.92"]}, "in_the_perfect_crystal": {"nearest_atoms": "4 Ga at 2.55–2.56 Å", "ang_off_its_site": 0.0, "host_atoms_that_moved_over_0.3_bonds": 0, "Lowdin_charge_e": 0.22, "moment_added_to_the_cell_muB": 0.0, "relaxation_volume_from_the_cell's_pressure_ang3": 14.6, "atoms": ["Sb 0.00 0.00 0.00", "Ga -1.21 0.85 2.08", "Ga -1.21 0.85 -2.08", "Ga 0.00 -2.56 0.00", "Ga 2.41 0.85 0.00", "P 0.00 0.00 3.90", "P 0.00 0.00 -3.90", "P 3.39 0.00 1.95", "P 1.13 -3.20 1.95", "P 3.39 0.00 -1.95", "P 1.13 -3.20 -1.95", "P 2.26 3.19 0.00", "P -2.26 -3.20 0.00", "P -1.13 3.20 1.96", "P -1.13 3.20 -1.96", "P -3.39 0.00 1.96", "P -3.39 0.00 -1.96"]}}, "run_times": ["r²SCAN relaxation of the host alone in the dipole's cell, with a search for lower electronic states, in our DFT code (576 atoms): 44 s on one H200.", "a search of a defect's sites and shapes, with the learned potential PET-MAD, 2 runs (576 atoms): 164 to 263 s each on 16 vCPUs (AMD EPYC 9755, Intel Xeon).", "r²SCAN relaxation of the defect in the dipole's cell, with a search for lower electronic states, in our DFT code, 24 runs (576 atoms): 43 to 140 s each on one H100.", "relaxations with a learned potential, and not DFT, 8 runs (576 atoms): 4 to 11 s each on one shared H100.", "r²SCAN relaxation of the host after the guest has left, in the dipole's cell, with a search for lower electronic states, in our DFT code, 2 runs (576 atoms): 66 to 72 s each on one H100.", "HSE06 single point of the defect in the dipole's cell, with a search for lower electronic states, in our DFT code, 3 runs (576 atoms): 88 to 105 s each on one H100.", "HSE06 single point of the host alone in the dipole's cell, with a search for lower electronic states, in our DFT code (576 atoms): 79 s on one H200.", "r²SCAN relaxation of carriers that the clean core traps, in the dipole's cell, with a search for lower electronic states, in our DFT code, 2 runs (576 atoms): 54 to 75 s each on one H200.", "HSE06 single point of carriers that the clean core traps, in the dipole's cell, with a search for lower electronic states, in our DFT code (576 atoms): 81 s on one H200.", "dielectric-dependent r²SCAN hybrid single point of the defect in the dipole's cell, with a search for lower electronic states, in our DFT code (576 atoms): 122 s on one H100.", "dielectric-dependent r²SCAN hybrid single point of the host alone in the dipole's cell, with a search for lower electronic states, in our DFT code (576 atoms): 105 s on one H200.", "r²SCAN relaxation of the host alone in the perfect supercell, with a search for lower electronic states, in our DFT code (576 atoms): 35 s on one H200.", "r²SCAN relaxation of the defect in the perfect supercell, with a search for lower electronic states, in our DFT code, 3 runs (576 atoms): 42 to 52 s each on one H100.", "HSE06 single point of the defect in the perfect supercell, with a search for lower electronic states, in our DFT code (576 atoms): 90 s on one H100.", "HSE06 single point of the host alone in the perfect supercell, with a search for lower electronic states, in our DFT code (576 atoms): 79 s on one H200.", "dielectric-dependent r²SCAN hybrid single point of the defect in the perfect supercell, with a search for lower electronic states, in our DFT code (576 atoms): 122 s on one H100.", "dielectric-dependent r²SCAN hybrid single point of the host alone in the perfect supercell, with a search for lower electronic states, in our DFT code (576 atoms): 112 s on one H200."]}